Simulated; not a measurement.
{"formula": "NiCu4Ga", "space_group": "C2/m", "property": "electric field gradients and quadrupole couplings", "method": {"name": "r²SCAN", "program": "our DFT code", "known_error": "In our tests on 74 crystals, 83 quadrupole couplings of various elements lay typically 10% from the measured ones, and within 25% four times in five, though small ones can be far off."}, "notes": ["The gradients are for atoms at rest. Vzz is the tensor's principal value of largest size. A coupling is the size of eQVzz/h, for the isotope's tabulated quadrupole moment Q (Stone, IAEA, INDC(NDS)-0833, 2021). A site's number counts its element's sites in the structure's order.", "The gradient at Ni is less sure than the known error says. In our repeats of gradients over 0.3 × 10²¹ V/m² that passed our other checks, our DFT code's and VASP's sizes differed by over a quarter at 17 of 48 sites of Ni and 12 of 44 of Ir, against 4% of all others."], "caution": "Some of these results are doubtful; see the notes after them.", "values": {"sites": {"Ni": {"Vzz_1e21_V_per_m2": 3.01, "asymmetry": 0.04, "isotope": "61Ni", "quadrupole_coupling_size_MHz": 11.8, "highest_NQR_line_MHz": 5.89}, "Cu1": {"Vzz_1e21_V_per_m2": -1.85, "asymmetry": 0.67, "Vzz_axis": "at 52° to its shortest bond (to Cu)", "isotope": "63Cu", "quadrupole_coupling_size_MHz": 9.85, "highest_NQR_line_MHz": 5.28}, "Cu2": {"Vzz_1e21_V_per_m2": 2.01, "asymmetry": 0.17, "Vzz_axis": "at 61° to its shortest bond (to Cu)", "isotope": "63Cu", "quadrupole_coupling_size_MHz": 10.7, "highest_NQR_line_MHz": 5.36}, "Ga": {"Vzz_1e21_V_per_m2": -3.37, "asymmetry": 0.22, "isotope": "69Ga", "quadrupole_coupling_size_MHz": 14.0, "highest_NQR_line_MHz": 7.03}}}, "structure": {"cell": {"a": 8.033, "b": 3.675, "c": 5.007, "beta": 108.92}, "sites": [["Ni", "2a", 0, 0, 0], ["Cu", "4i", 0.333, 0, 0.1625], ["Cu", "4i", 0.3334, 0, 0.672], ["Ga", "2c", 0, 0, 0.5]], "relaxed_in": "r²SCAN", "starting_structure": "a calculated one from the Alexandria database"}, "ground_state": {"method": "r²SCAN", "program": "our DFT code", "energy_above_hull_meV_per_atom": 48, "magnetic_order": "none"}, "notes_on_the_results": {"notes": ["By Löwdin's projections, Cu1's d orbitals hold 9.76 electrons, and dxy + dx²−y² − (dxz + dyz)/2 − dz² is −0.02, with z along the axis of Vzz; Cu2's d orbitals hold 9.75 electrons, and dxy + dx²−y² − (dxz + dyz)/2 − dz² is +0.02, with z along the axis of Vzz. These counts move charge from anions to cations, so they compare only between sites with like neighbours, and to about 0.03 electron. A positive imbalance makes Vzz more positive, but uneven p orbitals, which aren't counted, often outweigh it.", "At Ni and Ga, a coarser mesh of k-points may change the gradient by up to a quarter, or by 0.04 × 10²¹ V/m² where it is small."]}, "run_times": {"this_property": ["Our DFT code, r²SCAN single point with electric field gradients, 2 runs (6 atoms): 20 s (2,800 k-points) and 32 s (5,808 k-points) on 16 vCPUs (AMD EPYC).", "Our DFT code, r²SCAN single point (6 atoms, 1,470 k-points): 43 s on 4 vCPUs (AMD EPYC).", "Together these used 17 vCPU-minutes."]}}